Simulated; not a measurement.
{"formula": "La6CoAu2N", "space_group": "P2_1/c", "property": "electric field gradients and quadrupole couplings", "method": {"name": "r²SCAN", "program": "dft", "known_error": "These runs use's own PAW data, which differ from the ground state's."}, "notes": ["The gradients are for atoms at rest. Vzz is the tensor's principal value of largest size. A coupling is the size of eQVzz/h, for the isotope's tabulated quadrupole moment Q (Stone, IAEA, INDC(NDS)-0833, 2021). A site's number counts its element's sites in the structure's order.", "Spin–orbit coupling is left out, which can move the gradients at and beside Au. In our tests it moved some heavy elements' by next to nothing, and Bi's in Bi₂Se₃ by over half."], "caution": "Some of these results are doubtful; see the notes after them.", "structure": {"cell": {"a": 6.97, "b": 7.487, "c": 12.546, "beta": 123.38}, "sites": [["La", "4e", 0.1477, 0.0252, 0.263], ["La", "4e", 0.2556, 0.6903, 0.0587], ["La", "4e", 0.3683, 0.2037, 0.052], ["Co", "2a", 0, 0, 0], ["Au", "4e", 0.3009, 0.0858, 0.7572], ["N", "2d", 0.5, 0, 0.5]], "relaxed_in": "r²SCAN", "starting_structure": "a calculated one from the Alexandria database"}, "values": {"sites": {"La1": {"Vzz_1e21_V_per_m2": -14.4, "asymmetry": 0.85, "isotope": "139La", "quadrupole_coupling_size_MHz": 71.7, "highest_NQR_line_MHz": 14.2}, "La2": {"Vzz_1e21_V_per_m2": -11.7, "asymmetry": 0.37, "isotope": "139La", "quadrupole_coupling_size_MHz": 58.3, "highest_NQR_line_MHz": 12.3}, "La3": {"Vzz_1e21_V_per_m2": -14.6, "asymmetry": 0.79, "isotope": "139La", "quadrupole_coupling_size_MHz": 72.5, "highest_NQR_line_MHz": 14.5}, "Co": {"Vzz_1e21_V_per_m2": -3.44, "asymmetry": 0.31, "isotope": "59Co", "quadrupole_coupling_size_MHz": 34.9, "highest_NQR_line_MHz": 7.41}, "Au": {"Vzz_1e21_V_per_m2": -13.9, "asymmetry": 0.85, "Vzz_axis": "at 64° to its shortest bond (to La)", "isotope": "197Au", "quadrupole_coupling_size_MHz": 185, "highest_NQR_line_MHz": 103}, "N": {"Vzz_1e21_V_per_m2": -0.3, "asymmetry": 0.38, "isotope": "14N", "quadrupole_coupling_size_MHz": 0.149, "highest_NQR_line_MHz": 0.126}}}, "ground_state": {"method": "r²SCAN", "program": "dft", "energy_above_hull_meV_per_atom": 78, "magnetic_order": "none"}, "notes_on_the_results": {"notes": ["By Löwdin's projections in the DFT code, Au's d orbitals hold 9.54 electrons, and dxy + dx²−y² − (dxz + dyz)/2 − dz² is 0.00, with z along the axis of Vzz. These counts move charge from anions to cations, so they compare only between sites with like neighbours, and to about 0.03 electron. A positive imbalance makes Vzz more positive, but uneven p orbitals, which aren't counted, often outweigh it.", "The gradient at Au is less sure than the known error says. Those of linear gold(I) were 11 to 38% too small, and those of square-planar gold(III) up to 1.9 mm/s off, most of all where the measured one is near zero.", "At La1, La2, La3, Co and N, a coarser mesh of k-points may change the gradient by up to a quarter, or by 0.04 × 10²¹ V/m² where it is small.", "Where the asymmetry is near 1, Vzz's sign and axis say little."]}, "run_times": {"this_property": ["r²SCAN single point with electric field gradients (20 atoms, 350 k-points): 70 s on 16 vCPUs (Intel Xeon).", "r²SCAN single point with electric field gradients on a coarser k-mesh as a check (20 atoms, 168 k-points): 4.7 min on 4 vCPUs (Intel Xeon).", "r²SCAN single point (20 atoms, 168 k-points): 88 s on 16 vCPUs (Intel Xeon).", "Together these used 61 vCPU-minutes."]}}